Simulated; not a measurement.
{"formula": "PdPt5B3", "space_group": "C2/m", "property": "optical response and colour of a metal", "method": {"name": "r²SCAN", "program": "dft", "known_error": "In our tests on 21 metals, its reflectance near 633 nm missed the measured one by 4 percentage points in the median, but by 19 to 28 in copper, TiN and AuAl₂, and in an earlier test by 38 in VN."}, "notes": ["The spectrum is that of independent particles, without local fields or spin–orbit coupling. The free electrons' damping isn't calculated, but taken as 0.1 eV. The transitions between bands are smeared by 0.1 eV, and their lifetimes, which would smooth peaks and dips, are left out.", "A reflectance is a flat surface's at normal incidence, and the colour is that of its mirror reflection in daylight. They and ε are means over polarisations. The film is free-standing and has that mean ε, and the sunlight is AM1.5G. The sphere is far smaller than the wavelength, and a value for a range is a mean over photon energy.", "The lowest plasmon is taken as the first energy at which ε₁ rises through zero with an ε₂ under 2, or under 5 if that zero is sharp. The strongest peak of energy loss can lie far higher. Over 8 eV ε₁ often grazes zero, so the plasmon can be many eV wide, and another zero could have counted. Its energy hasn't been tested against measurement."], "values": {"unscreened_plasma_energy_of_free_electrons_eV": 4.99, "least_unscreened_plasma_energy_over_polarisations_eV": 3.3, "polarisation_of_plasmon_and_onset": "in the direction in which the crystal conducts best", "lowest_plasmon_eV": 20.22, "interband_onset_eV": null, "reflectance_percent": {"450 nm": 43, "550 nm": 48, "633 nm": 48, "650 nm": 48}, "permittivity_at_633_nm": {"ε1": 4.9, "ε2": 16}, "interband_ε2": {"0.5 eV": 21, "0.75 eV": 10, "1 eV": 7.9, "1.25 eV": 12, "1.5 eV": 17, "2 eV": 16, "3 eV": 11, "5 eV": 11}, "colour_CIELAB": {"L*": 75, "a*": -2, "b*": 5, "C*": 6}, "sunlight_absorbed_by_an_opaque_piece_percent": 48, "daylight_through_a_10_nm_film_percent": 29, "width_of_hyperbolic_range_eV": 0.0, "absorption_of_a_small_sphere_in_water_um2_per_um3": {"400 to 700 nm": 16, "700 to 1350 nm": 7.2}, "mean_interband_ε2_from_800_to_2500_nm": 12}, "structure": {"cell": {"a": 7.111, "b": 7.013, "c": 9.613, "beta": 90.58}, "sites": [["Pd", "4i", 0.2061, 0, 0.1689], ["Pt", "4g", 0, 0.3011, 0], ["Pt", "4i", 0.1901, 0, 0.8358], ["Pt", "4i", 0.1989, 0, 0.4972], ["Pt", "8j", 0.0161, 0.3013, 0.3321], ["B", "2a", 0, 0, 0], ["B", "2d", 0, 0.5, 0.5], ["B", "4i", 0.0061, 0, 0.6651], ["B", "4i", 0.4916, 0, 0.8341]], "relaxed_in": "r²SCAN", "starting_structure": "a calculated one from the Alexandria database"}, "ground_state": {"method": "r²SCAN", "program": "dft", "energy_above_hull_meV_per_atom": 54, "magnetic_order": "none"}, "notes_on_the_results": {"notes": ["The free electrons' plasma energy is 4.99 eV (5.7 along b, 5.6 along a and 3.3 along c). The plasmon is given for light polarised in the direction in which the crystal conducts best. That polarisation's ε₁ first rises through zero at 1.22 eV, but with an ε₂ of 15 that is too damped to count as a plasmon. The lowest zero that is sharp, or has little loss, is the plasmon at 20.22 eV.", "Up to 8 eV, the mean ε₂ of the transitions between bands has local peaks of 17 at 1.5 eV and 13 at 4.4 eV. For light polarised in the direction in which the crystal conducts best, the ε₂ of the transitions between bands is already over 1 at 0.3 eV, the lowest energy that is looked at, so no onset is given. A clear window, in which it stays under 1 just above the plasmon, is looked for only where the plasmon lies under 5 eV.", "At 633 nm, depending on the polarisation, the reflectance runs from 43 to 51%, a contrast of 8 points.", "Between 0.5 and 5 eV, a small sphere of it in water absorbs with its most prominent peak at 1.12 eV, where its cross-section for each volume is 8.0 μm² per μm³ and ε is −5.1 + 12i for the polarisation that absorbs most. By 5 eV that cross-section has risen further, to 42. The sphere's plasmon needs ε₁ near −3.5 and a small ε₂.", "From 6.34 eV to 7.02 eV, ε₁ is negative for one polarisation and positive for another, and that is the widest of several such stretches. But to count as hyperbolic it has to be larger in size than ε₂ in both, and no such range is 0.05 eV wide. Within that stretch it comes nearest at 6.56 eV, where ε is −2.8 + 8.4i perpendicular to the ab plane and 0.69 + 6.6i along b."]}, "run_times": {"this_property": ["r²SCAN single point with independent-particle optics (18 atoms, 300 k-points, 75-point k-mesh for the optics, 255 bands, k·p interpolation between the k-points): 67 s on 16 vCPUs (Intel Xeon)."]}}